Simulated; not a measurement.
{"formula": "Cd(NH3)2B6O10N2H6", "space_group": "Fdd2", "property": "electric field gradients and quadrupole couplings", "method": {"name": "r²SCAN+rVV10", "program": "dft", "known_error": "In our tests on 74 crystals, 83 quadrupole couplings of various elements lay typically 10% from the measured ones, and within 25% four times in five, though small ones can be far off."}, "notes": ["The gradients are for atoms at rest. Vzz is the tensor's principal value of largest size. A coupling is the size of eQVzz/h, for the isotope's tabulated quadrupole moment Q (Stone, IAEA, INDC(NDS)-0833, 2021). A site's number counts its element's sites in the structure's order.", "Our tests had no ²H, and no ¹⁴N in a molecule. Where water or a CH₃, NH₃ or NH₄ group turns, a measured coupling is an average, and can be far smaller.", "The remaining notes are on the crystal's structure and ground state.", "The gap in r²SCAN+rVV10 is typically 20 to 30% too narrow, by our tests."], "caution": "Some of these results are doubtful; see the notes after them.", "values": {"sites": {"Cd": {"Vzz_1e21_V_per_m2": -10.9, "asymmetry": 0.68}, "B1": {"Vzz_1e21_V_per_m2": -0.42, "asymmetry": 0.63, "Vzz_axis": "towards a neighbouring O", "isotope": "11B", "quadrupole_coupling_size_MHz": 0.413, "highest_NQR_line_MHz": 0.22}, "B2": {"Vzz_1e21_V_per_m2": 0.24, "asymmetry": 0.57, "Vzz_axis": "at 85° to its shortest bond (to O)", "isotope": "11B", "quadrupole_coupling_size_MHz": 0.232, "highest_NQR_line_MHz": 0.122}, "B3": {"Vzz_1e21_V_per_m2": 2.53, "asymmetry": 0.14, "Vzz_axis": "at 88° to its shortest bond (to O)", "isotope": "11B", "quadrupole_coupling_size_MHz": 2.49, "highest_NQR_line_MHz": 1.25}, "O1": {"Vzz_1e21_V_per_m2": 7.68, "asymmetry": 0.85, "isotope": "17O", "quadrupole_coupling_size_MHz": 4.75, "highest_NQR_line_MHz": 1.29}, "O2": {"Vzz_1e21_V_per_m2": 8.55, "asymmetry": 0.11, "isotope": "17O", "quadrupole_coupling_size_MHz": 5.29, "highest_NQR_line_MHz": 1.58}, "O3": {"Vzz_1e21_V_per_m2": 9.17, "asymmetry": 0.34, "isotope": "17O", "quadrupole_coupling_size_MHz": 5.67, "highest_NQR_line_MHz": 1.66}, "O4": {"Vzz_1e21_V_per_m2": 9.28, "asymmetry": 0.5, "isotope": "17O", "quadrupole_coupling_size_MHz": 5.74, "highest_NQR_line_MHz": 1.65}, "O5": {"Vzz_1e21_V_per_m2": 8.12, "asymmetry": 0.73, "isotope": "17O", "quadrupole_coupling_size_MHz": 5.03, "highest_NQR_line_MHz": 1.39}, "N1": {"Vzz_1e21_V_per_m2": -5.35, "asymmetry": 0.24, "isotope": "14N", "quadrupole_coupling_size_MHz": 2.65, "highest_NQR_line_MHz": 2.14}, "N2": {"Vzz_1e21_V_per_m2": -3.02, "asymmetry": 0.23, "isotope": "14N", "quadrupole_coupling_size_MHz": 1.49, "highest_NQR_line_MHz": 1.2}, "H1": {"Vzz_1e21_V_per_m2": 2.69, "asymmetry": 0.03, "isotope": "2H", "quadrupole_coupling_size_MHz": 0.186, "highest_NQR_line_MHz": 0.141}, "H2": {"Vzz_1e21_V_per_m2": 3.08, "asymmetry": 0.11, "isotope": "2H", "quadrupole_coupling_size_MHz": 0.213, "highest_NQR_line_MHz": 0.165}, "H3": {"Vzz_1e21_V_per_m2": 3.0, "asymmetry": 0.03, "isotope": "2H", "quadrupole_coupling_size_MHz": 0.208, "highest_NQR_line_MHz": 0.158}, "H4": {"Vzz_1e21_V_per_m2": 3.11, "asymmetry": 0.11, "isotope": "2H", "quadrupole_coupling_size_MHz": 0.215, "highest_NQR_line_MHz": 0.167}, "H5": {"Vzz_1e21_V_per_m2": 3.16, "asymmetry": 0.04, "isotope": "2H", "quadrupole_coupling_size_MHz": 0.218, "highest_NQR_line_MHz": 0.166}, "H6": {"Vzz_1e21_V_per_m2": 3.71, "asymmetry": 0.09, "isotope": "2H", "quadrupole_coupling_size_MHz": 0.256, "highest_NQR_line_MHz": 0.198}}}, "structure": {"cell": {"a": 9.636, "b": 23.421, "c": 8.816}, "sites": [["Cd", "8a", 0, 0, 0.0055], ["B", "16b", 0.0237, 0.0694, 0.7021], ["B", "16b", 0.0474, 0.24, 0.9942], ["B", "16b", 0.0923, 0.2758, 0.7367], ["O", "16b", 0, 0.2514, 0.8362], ["O", "16b", 0.0486, 0.0577, 0.5403], ["O", "16b", 0.0775, 0.2703, 0.5839], ["O", "16b", 0.1186, 0.4379, 0.2497], ["O", "16b", 0.1225, 0.0395, 0.8003], ["N", "16b", 0.0073, 0.416, 0.6354], ["N", "16b", 0.0501, 0.1362, 0.7209], ["H", "16b", 0.0169, 0.3385, 0.1586], ["H", "16b", 0.0371, 0.1204, 0.0923], ["H", "16b", 0.042, 0.1501, 0.8312], ["H", "16b", 0.0464, 0.0713, 0.23], ["H", "16b", 0.1018, 0.3992, 0.943], ["H", "16b", 0.1063, 0.4067, 0.6656]], "relaxed_in": "r²SCAN+rVV10", "starting_structure": "a calculated one from the Materials Project"}, "ground_state": {"method": "r²SCAN+rVV10", "program": "dft", "energy_above_hull_meV_per_atom": 0, "magnetic_order": "none"}, "notes_on_the_results": {"notes": ["By Löwdin's projections, B1's p orbital along the axis of Vzz holds 0.60 electrons, and the two across it 0.60 each on average; B2's p orbital along the axis of Vzz holds 0.59 electrons, and the two across it 0.59 each on average; B3's p orbital along the axis of Vzz holds 0.53 electrons, and the two across it 0.62 each on average. These counts move charge from anions to cations, so they compare only between sites with like neighbours, and to about 0.03 electron. In our tests an imbalance of under 0.2 electron followed the gradient poorly.", "Where the asymmetry is near 1, Vzz's sign and axis say little."]}, "run_times": {"this_property": ["r²SCAN+rVV10 single point with electric field gradients (66 atoms, 96 k-points): 32 s on 16 vCPUs (AMD EPYC).", "r²SCAN+rVV10 single point (66 atoms, 96 k-points): 46 s on 16 vCPUs (AMD EPYC).", "Together these used 21 vCPU-minutes."]}}